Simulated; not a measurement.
{"material": "Si₀.₈₇₅Sn₀.₁₂₅/Si₀.₄₆₈₇₅Ge₀.₅₃₁₂₅ on Si(110)", "family": "junctions of silicon, germanium and tin", "design": {"substrate": "Si", "face": "110", "first": "Si0.875Sn0.125", "second": "Si0.46875Ge0.53125"}, "junction": "Si₀.₈₇₅Sn₀.₁₂₅/Si₀.₄₆₈₇₅Ge₀.₅₃₁₂₅ on Si(110)", "substrate": "Si", "face": "110", "method": "VASP. Each layer is strained to the substrate's lattice and relaxed in r²SCAN+rVV10. Its band edges are HSE06's, plus the shift that spin–orbit coupling gives the valence edge in r²SCAN. A superlattice of the two, relaxed in r²SCAN, lines them up. An alloy's conduction edge is the centre of its lowest unfolded valley. Its valence edge comes from the centre of its cell's three top levels, split again by the standard three-band formula, with its parents' calculated splitting under this strain and the cell's own strength of spin–orbit coupling.", "check_against_measurements": {"summary": "Against 19 measured junctions on (001), the barrier for holes missed by 0.10 eV on average, which passed narrowly. Most were measured by only one laboratory each, 17 have pure silicon as one side, and only three differ in tin, by up to 10%. The four barriers for electrons all join silicon to alloys with at most 35% germanium, so those in germanium-rich or tin alloys are unchecked, as are junctions of germanium with its tin alloys, the (110) face and the gaps.", "properties": {"barrier for holes": {"bar": "met", "least_change_taken_as_resolved": "0.2 eV"}, "barrier for electrons": {"bar": "missed, with only four measured junctions against the six needed, though those were 0.05 eV off on average", "least_change_taken_as_resolved": "0.2 eV"}}}, "limits": "The atoms are at rest and the interfaces abrupt. Each layer is taken as coherent and uniform, whether or not it could be grown so. This method's gaps are mostly too small, by up to about 0.3 eV in cubic III–V compounds, 0.5 in cubic II–VI ones and 0.9 in ZnO, so it can close a narrow gap that is really open. Against the centre of the top levels in cells of 256 atoms, in r²SCAN without spin–orbit coupling, an alloy's valence edge was mostly within 0.04 eV, but up to 0.12 too low in alloys of very unlike anions, whose highest, partly localised level lay up to 0.18 above it. The small cell also mixes the valleys, so the conduction edge can lie 0.3 eV above the cell's lowest level, and is then uncertain by about 0.1.", "definition": "A barrier is the step in energy that a carrier meets in passing from the first layer into the second, as the mean of the superlattice's two interfaces. For electrons it is the second layer's conduction edge less the first's, and for holes the first layer's valence edge less the second's.", "barriers_eV": {"HSE06": {"electrons": 0.331, "holes": -0.032}, "HSE06 with spin–orbit coupling": {"electrons": 0.331, "holes": -0.037}}, "alignment_as_calculated": "of type II, with electrons in the first layer and holes in the second, whose edges lie 0.33 eV apart, though its smaller barrier is near enough to zero for the method's error to change the type", "first_layer": {"material": "Si0.875Sn0.125", "cell": "one special quasirandom structure of 32 atoms", "unstrained_a_by_Vegards_law_A": 5.569, "mean_strain_in_plane_percent": -2.46, "strain_along_growth_axis_percent": 1.38, "mean_tensile_stress_in_plane_GPa": -4.9, "mean_bond_lengths_A": {"Si–Si": 2.345, "Si–Sn": 2.512, "Sn–Sn": 2.663}, "band_gap_eV": {"HSE06": 0.409, "HSE06 with spin–orbit coupling": 0.37}, "HSE06_valleys_above_conduction_edge_eV": {"X": [0.43, 0.47, 0.0], "Δ": [0.39, 0.39, 0.04], "L": [1.49, 1.46, 1.02, 1.01], "Γ": [2.04]}, "splitting_of_top_two_valence_bands_from_its_parents_under_this_strain_eV": 0.118, "small_cells_own_highest_level_above_the_valence_edge_eV": 0.075, "structure_before_relaxing": {"cell_A": [[7.682, 0.0, 0.0], [0.0, 10.864, 0.0], [0.0, 0.0, 7.994]], "symbols": ["Si", "Si", "Si", "Si", "Si", "Si", "Si", "Sn", "Si", "Si", "Si", "Si", "Si", "Sn", "Si", "Sn", "Si", "Si", "Si", "Si", "Si", "Si", "Si", "Si", "Si", "Si", "Si", "Si", "Si", "Si", "Sn", "Si"], "positions_A": [[0.0, 0.0, 0.999], [0.0, 1.358, 2.998], [1.92, 2.716, 2.998], [1.92, 4.074, 0.999], [0.0, 0.0, 4.996], [0.0, 1.358, 6.995], [1.92, 2.716, 6.995], [1.92, 4.074, 4.996], [0.0, 5.432, 0.999], [0.0, 6.79, 2.998], [1.92, 8.148, 2.998], [1.92, 9.506, 0.999], [0.0, 5.432, 4.996], [0.0, 6.79, 6.995], [1.92, 8.148, 6.995], [1.92, 9.506, 4.996], [3.841, 0.0, 0.999], [3.841, 1.358, 2.998], [5.762, 2.716, 2.998], [5.762, 4.074, 0.999], [3.841, 0.0, 4.996], [3.841, 1.358, 6.995], [5.762, 2.716, 6.995], [5.762, 4.074, 4.996], [3.841, 5.432, 0.999], [3.841, 6.79, 2.998], [5.762, 8.148, 2.998], [5.762, 9.506, 0.999], [3.841, 5.432, 4.996], [3.841, 6.79, 6.995], [5.762, 8.148, 6.995], [5.762, 9.506, 4.996]]}, "structure_after_relaxing": {"cell_A": [[7.682, 0.0, 0.0], [0.0, 10.864, 0.0], [0.0, 0.0, 7.984]], "symbols": ["Si", "Si", "Si", "Si", "Si", "Si", "Si", "Sn", "Si", "Si", "Si", "Si", "Si", "Sn", "Si", "Sn", "Si", "Si", "Si", "Si", "Si", "Si", "Si", "Si", "Si", "Si", "Si", "Si", "Si", "Si", "Sn", "Si"], "positions_A": [[0.003, 0.015, 1.02], [-0.017, 1.376, 2.958], [1.936, 2.617, 2.87], [1.938, 4.015, 1.033], [-0.075, 0.144, 4.97], [-0.04, 1.345, 7.024], [1.916, 2.635, 7.109], [1.933, 3.996, 4.96], [-0.016, 5.291, 1.137], [-0.04, 6.779, 2.944], [1.921, 8.061, 2.877], [1.946, 9.514, 1.027], [-0.111, 5.425, 4.84], [0.061, 6.659, 7.018], [2.043, 8.148, 7.122], [1.938, 9.488, 4.981], [3.853, 0.037, 1.038], [3.852, 1.364, 2.962], [5.734, 2.727, 2.978], [5.738, 4.017, 1.02], [3.923, 0.165, 4.96], [3.877, 1.349, 7.026], [5.76, 2.758, 7.004], [5.728, 4.042, 4.968], [3.853, 5.391, 1.023], [3.873, 6.776, 2.962], [5.755, 8.19, 2.967], [5.757, 9.608, 1.132], [3.926, 5.523, 4.979], [3.798, 6.68, 7.03], [5.666, 8.325, 6.98], [5.753, 9.636, 4.834]]}}, "second_layer": {"material": "Si0.46875Ge0.53125", "cell": "one special quasirandom structure of 32 atoms", "unstrained_a_by_Vegards_law_A": 5.548, "mean_strain_in_plane_percent": -2.09, "strain_along_growth_axis_percent": 0.83, "mean_tensile_stress_in_plane_GPa": -4.1, "mean_bond_lengths_A": {"Ge–Ge": 2.414, "Si–Ge": 2.372, "Si–Si": 2.337}, "band_gap_eV": {"HSE06": 0.708, "HSE06 with spin–orbit coupling": 0.663}, "HSE06_valleys_above_conduction_edge_eV": {"Δ": [0.24, 0.24, 0.0], "X": [0.36, 0.35, 0.01], "L": [0.91, 0.91, 0.54, 0.56], "Γ": [1.74]}, "splitting_of_top_two_valence_bands_from_its_parents_under_this_strain_eV": 0.103, "small_cells_own_highest_level_above_the_valence_edge_eV": -0.004, "structure_before_relaxing": {"cell_A": [[7.682, 0.0, 0.0], [0.0, 10.864, 0.0], [0.0, 0.0, 7.946]], "symbols": ["Ge", "Ge", "Ge", "Ge", "Ge", "Si", "Si", "Si", "Si", "Si", "Si", "Ge", "Si", "Ge", "Si", "Si", "Ge", "Si", "Ge", "Ge", "Ge", "Ge", "Ge", "Si", "Si", "Ge", "Ge", "Ge", "Si", "Si", "Ge", "Si"], "positions_A": [[0.0, 0.0, 0.993], [0.0, 1.358, 2.98], [1.92, 2.716, 2.98], [1.92, 4.074, 0.993], [0.0, 0.0, 4.966], [0.0, 1.358, 6.953], [1.92, 2.716, 6.953], [1.92, 4.074, 4.966], [0.0, 5.432, 0.993], [0.0, 6.79, 2.98], [1.92, 8.148, 2.98], [1.92, 9.506, 0.993], [0.0, 5.432, 4.966], [0.0, 6.79, 6.953], [1.92, 8.148, 6.953], [1.92, 9.506, 4.966], [3.841, 0.0, 0.993], [3.841, 1.358, 2.98], [5.762, 2.716, 2.98], [5.762, 4.074, 0.993], [3.841, 0.0, 4.966], [3.841, 1.358, 6.953], [5.762, 2.716, 6.953], [5.762, 4.074, 4.966], [3.841, 5.432, 0.993], [3.841, 6.79, 2.98], [5.762, 8.148, 2.98], [5.762, 9.506, 0.993], [3.841, 5.432, 4.966], [3.841, 6.79, 6.953], [5.762, 8.148, 6.953], [5.762, 9.506, 4.966]]}, "structure_after_relaxing": {"cell_A": [[7.682, 0.0, 0.0], [0.0, 10.864, 0.0], [0.0, 0.0, 7.911]], "symbols": ["Ge", "Ge", "Ge", "Ge", "Ge", "Si", "Si", "Si", "Si", "Si", "Si", "Ge", "Si", "Ge", "Si", "Si", "Ge", "Si", "Ge", "Ge", "Ge", "Ge", "Ge", "Si", "Si", "Ge", "Ge", "Ge", "Si", "Si", "Ge", "Si"], "positions_A": [[0.014, 0.034, 0.953], [0.004, 1.35, 2.98], [1.948, 2.751, 2.997], [1.919, 4.082, 0.962], [0.012, -0.023, 4.978], [0.028, 1.374, 6.905], [1.894, 2.749, 6.892], [1.919, 4.084, 4.969], [0.012, 5.473, 1.013], [0.03, 6.753, 2.981], [1.894, 8.136, 2.995], [1.921, 9.439, 0.989], [0.01, 5.424, 4.921], [0.024, 6.757, 6.909], [1.947, 8.136, 6.894], [1.921, 9.443, 4.945], [3.828, 0.035, 1.015], [3.836, 1.355, 2.982], [5.732, 2.751, 2.997], [5.761, 4.117, 0.989], [3.83, -0.022, 4.917], [3.814, 1.373, 6.906], [5.791, 2.751, 6.892], [5.761, 4.115, 4.945], [3.828, 5.473, 0.959], [3.812, 6.751, 2.98], [5.791, 8.136, 2.996], [5.762, 9.491, 0.985], [3.83, 5.423, 4.976], [3.815, 6.758, 6.909], [5.731, 8.138, 6.892], [5.762, 9.49, 4.948]]}}, "superlattice_before_relaxing": {"cell_A": [[7.682, 0.0, 0.0], [0.0, 10.864, 0.0], [0.0, 0.0, 31.79]], "symbols": ["Si", "Si", "Si", "Si", "Si", "Si", "Si", "Sn", "Si", "Si", "Si", "Si", "Si", "Sn", "Si", "Sn", "Si", "Si", "Si", "Si", "Si", "Si", "Si", "Si", "Si", "Si", "Si", "Si", "Si", "Si", "Sn", "Si", "Si", "Si", "Si", "Si", "Si", "Si", "Si", "Sn", "Si", "Si", "Si", "Si", "Si", "Sn", "Si", "Sn", "Si", "Si", "Si", "Si", "Si", "Si", "Si", "Si", "Si", "Si", "Si", "Si", "Si", "Si", "Sn", "Si", "Ge", "Ge", "Ge", "Ge", "Ge", "Si", "Si", "Si", "Si", "Si", "Si", "Ge", "Si", "Ge", "Si", "Si", "Ge", "Si", "Ge", "Ge", "Ge", "Ge", "Ge", "Si", "Si", "Ge", "Ge", "Ge", "Si", "Si", "Ge", "Si", "Ge", "Ge", "Ge", "Ge", "Ge", "Si", "Si", "Si", "Si", "Si", "Si", "Ge", "Si", "Ge", "Si", "Si", "Ge", "Si", "Ge", "Ge", "Ge", "Ge", "Ge", "Si", "Si", "Ge", "Ge", "Ge", "Si", "Si", "Ge", "Si"], "positions_A": [[0.003, 0.015, 1.02], [7.665, 1.376, 2.958], [1.936, 2.617, 2.87], [1.938, 4.015, 1.033], [7.607, 0.144, 4.97], [7.642, 1.345, 7.024], [1.916, 2.635, 7.109], [1.933, 3.996, 4.96], [7.666, 5.291, 1.137], [7.642, 6.779, 2.944], [1.921, 8.061, 2.877], [1.946, 9.514, 1.027], [7.571, 5.425, 4.84], [0.061, 6.659, 7.018], [2.043, 8.148, 7.122], [1.938, 9.488, 4.981], [3.853, 0.037, 1.038], [3.852, 1.364, 2.962], [5.734, 2.727, 2.978], [5.738, 4.017, 1.02], [3.923, 0.165, 4.96], [3.877, 1.349, 7.026], [5.76, 2.758, 7.004], [5.728, 4.042, 4.968], [3.853, 5.391, 1.023], [3.873, 6.776, 2.962], [5.755, 8.19, 2.967], [5.757, 9.608, 1.132], [3.926, 5.523, 4.979], [3.798, 6.68, 7.03], [5.666, 8.325, 6.98], [5.753, 9.636, 4.834], [0.003, 0.015, 9.004], [7.665, 1.376, 10.942], [1.936, 2.617, 10.854], [1.938, 4.015, 9.017], [7.607, 0.144, 12.954], [7.642, 1.345, 15.008], [1.916, 2.635, 15.093], [1.933, 3.996, 12.944], [7.666, 5.291, 9.121], [7.642, 6.779, 10.929], [1.921, 8.061, 10.861], [1.946, 9.514, 9.011], [7.571, 5.425, 12.824], [0.061, 6.659, 15.003], [2.043, 8.148, 15.106], [1.938, 9.488, 12.965], [3.853, 0.037, 9.022], [3.852, 1.364, 10.946], [5.734, 2.727, 10.962], [5.738, 4.017, 9.004], [3.923, 0.165, 12.945], [3.877, 1.349, 15.011], [5.76, 2.758, 14.989], [5.728, 4.042, 12.952], [3.853, 5.391, 9.007], [3.873, 6.776, 10.946], [5.755, 8.19, 10.951], [5.757, 9.608, 9.116], [3.926, 5.523, 12.964], [3.798, 6.68, 15.014], [5.666, 8.325, 14.964], [5.753, 9.636, 12.818], [0.014, 0.034, 16.922], [0.004, 1.35, 18.949], [1.948, 2.751, 18.966], [1.919, 4.082, 16.931], [0.012, 10.841, 20.947], [0.028, 1.374, 22.874], [1.894, 2.749, 22.861], [1.919, 4.084, 20.938], [0.012, 5.473, 16.982], [0.03, 6.753, 18.949], [1.894, 8.136, 18.964], [1.921, 9.439, 16.958], [0.01, 5.424, 20.89], [0.024, 6.757, 22.878], [1.947, 8.136, 22.862], [1.921, 9.443, 20.913], [3.828, 0.035, 16.984], [3.836, 1.355, 18.951], [5.732, 2.751, 18.966], [5.761, 4.117, 16.958], [3.83, 10.842, 20.886], [3.814, 1.373, 22.875], [5.791, 2.751, 22.861], [5.761, 4.115, 20.914], [3.828, 5.473, 16.928], [3.812, 6.751, 18.949], [5.791, 8.136, 18.965], [5.762, 9.491, 16.954], [3.83, 5.423, 20.945], [3.815, 6.758, 22.878], [5.731, 8.138, 22.861], [5.762, 9.49, 20.916], [0.014, 0.034, 24.833], [0.004, 1.35, 26.86], [1.948, 2.751, 26.877], [1.919, 4.082, 24.842], [0.012, 10.841, 28.858], [0.028, 1.374, 30.784], [1.894, 2.749, 30.772], [1.919, 4.084, 28.848], [0.012, 5.473, 24.893], [0.03, 6.753, 26.86], [1.894, 8.136, 26.875], [1.921, 9.439, 24.868], [0.01, 5.424, 28.801], [0.024, 6.757, 30.789], [1.947, 8.136, 30.773], [1.921, 9.443, 28.824], [3.828, 0.035, 24.895], [3.836, 1.355, 26.861], [5.732, 2.751, 26.877], [5.761, 4.117, 24.869], [3.83, 10.842, 28.796], [3.814, 1.373, 30.786], [5.791, 2.751, 30.772], [5.761, 4.115, 28.825], [3.828, 5.473, 24.838], [3.812, 6.751, 26.86], [5.791, 8.136, 26.876], [5.762, 9.491, 24.865], [3.83, 5.423, 28.855], [3.815, 6.758, 30.788], [5.731, 8.138, 30.771], [5.762, 9.49, 28.827]]}, "superlattice_after_relaxing": {"cell_A": [[7.682, 0.0, 0.0], [0.0, 10.864, 0.0], [0.0, 0.0, 31.79]], "symbols": ["Si", "Si", "Si", "Si", "Si", "Si", "Si", "Sn", "Si", "Si", "Si", "Si", "Si", "Sn", "Si", "Sn", "Si", "Si", "Si", "Si", "Si", "Si", "Si", "Si", "Si", "Si", "Si", "Si", "Si", "Si", "Sn", "Si", "Si", "Si", "Si", "Si", "Si", "Si", "Si", "Sn", "Si", "Si", "Si", "Si", "Si", "Sn", "Si", "Sn", "Si", "Si", "Si", "Si", "Si", "Si", "Si", "Si", "Si", "Si", "Si", "Si", "Si", "Si", "Sn", "Si", "Ge", "Ge", "Ge", "Ge", "Ge", "Si", "Si", "Si", "Si", "Si", "Si", "Ge", "Si", "Ge", "Si", "Si", "Ge", "Si", "Ge", "Ge", "Ge", "Ge", "Ge", "Si", "Si", "Ge", "Ge", "Ge", "Si", "Si", "Ge", "Si", "Ge", "Ge", "Ge", "Ge", "Ge", "Si", "Si", "Si", "Si", "Si", "Si", "Ge", "Si", "Ge", "Si", "Si", "Ge", "Si", "Ge", "Ge", "Ge", "Ge", "Ge", "Si", "Si", "Ge", "Ge", "Ge", "Si", "Si", "Ge", "Si"], "positions_A": [[-0.01, -0.015, 1.025], [7.646, 1.377, 2.93], [1.923, 2.618, 2.763], [1.912, 4.096, 0.969], [7.602, 0.167, 4.942], [7.642, 1.361, 6.988], [1.914, 2.651, 7.057], [1.939, 3.978, 4.881], [7.665, 5.43, 1.0], [7.63, 6.8, 2.9], [1.914, 8.059, 2.849], [1.913, 9.481, 0.981], [7.573, 5.409, 4.771], [0.061, 6.664, 6.946], [2.04, 8.161, 7.067], [1.939, 9.519, 4.931], [3.842, -0.046, 1.028], [3.862, 1.37, 2.893], [5.74, 2.759, 2.943], [5.758, 4.097, 1.021], [3.918, 0.207, 4.915], [3.875, 1.368, 6.987], [5.76, 2.769, 6.972], [5.722, 4.044, 4.941], [3.845, 5.436, 1.022], [3.876, 6.796, 2.958], [5.752, 8.216, 2.91], [5.761, 9.507, 0.969], [3.922, 5.522, 4.951], [3.793, 6.692, 6.987], [5.665, 8.334, 6.906], [5.742, 9.674, 4.769], [0.002, 0.021, 8.951], [7.668, 1.385, 10.877], [1.936, 2.632, 10.801], [1.937, 4.034, 8.964], [7.606, 0.147, 12.877], [7.641, 1.374, 14.897], [1.918, 2.63, 15.029], [1.936, 4.017, 12.894], [7.667, 5.313, 9.069], [7.646, 6.795, 10.887], [1.923, 8.078, 10.821], [1.943, 9.522, 8.962], [7.571, 5.441, 12.787], [0.048, 6.661, 14.987], [2.048, 8.119, 15.06], [1.939, 9.496, 12.936], [3.85, 0.041, 8.968], [3.851, 1.374, 10.886], [5.737, 2.732, 10.901], [5.74, 4.037, 8.959], [3.924, 0.172, 12.881], [3.888, 1.382, 14.923], [5.768, 2.781, 14.902], [5.732, 4.057, 12.877], [3.852, 5.407, 8.961], [3.873, 6.793, 10.892], [5.756, 8.201, 10.897], [5.756, 9.613, 9.053], [3.935, 5.532, 12.897], [3.811, 6.68, 14.946], [5.663, 8.342, 14.927], [5.751, 9.645, 12.767], [0.027, 0.061, 16.913], [0.031, 1.352, 18.973], [1.967, 2.752, 19.07], [1.948, 3.999, 16.998], [0.017, 10.821, 20.97], [0.03, 1.358, 22.907], [1.896, 2.734, 22.913], [1.921, 4.097, 21.014], [0.01, 5.333, 17.121], [0.042, 6.729, 19.0], [1.901, 8.133, 18.995], [1.956, 9.474, 17.005], [0.011, 5.43, 20.957], [0.023, 6.748, 22.946], [1.948, 8.12, 22.916], [1.92, 9.412, 20.962], [3.834, 0.123, 16.988], [3.824, 1.347, 19.014], [5.728, 2.713, 19.002], [5.744, 4.03, 16.957], [3.834, 10.801, 20.923], [3.816, 1.354, 22.907], [5.793, 2.74, 22.891], [5.767, 4.11, 20.939], [3.839, 5.422, 16.927], [3.808, 6.726, 18.952], [5.793, 8.106, 19.03], [5.753, 9.594, 17.131], [3.836, 5.422, 20.978], [3.821, 6.747, 22.923], [5.733, 8.13, 22.933], [5.77, 9.459, 20.98], [0.015, 0.03, 24.885], [0.002, 1.345, 26.924], [1.95, 2.743, 26.929], [1.921, 4.065, 24.894], [0.013, 10.838, 28.931], [0.03, 1.346, 30.893], [1.889, 2.753, 30.837], [1.918, 4.067, 28.9], [0.012, 5.454, 24.944], [0.028, 6.736, 26.905], [1.892, 8.121, 26.919], [1.922, 9.43, 24.916], [0.009, 5.408, 28.841], [0.028, 6.756, 30.81], [1.943, 8.157, 30.824], [1.92, 9.433, 28.86], [3.828, 0.03, 24.944], [3.835, 1.347, 26.915], [5.729, 2.745, 26.937], [5.76, 4.099, 24.914], [3.825, 10.839, 28.852], [3.799, 1.342, 30.872], [5.783, 2.727, 30.859], [5.757, 4.098, 28.9], [3.83, 5.458, 24.885], [3.812, 6.735, 26.914], [5.792, 8.127, 26.934], [5.762, 9.486, 24.928], [3.825, 5.415, 28.923], [3.808, 6.756, 30.859], [5.73, 8.136, 30.822], [5.759, 9.486, 28.879]]}, "run_times": ["r²SCAN+rVV10 relaxation of a strained layer in VASP, 2 runs (32 atoms): 1,202 to 1,445 s each on 16 vCPUs (AMD EPYC, Intel Xeon).", "r²SCAN and HSE06 levels of a strained layer in VASP, 2 runs (32 atoms): 1,023 to 2,707 s each on 16 vCPUs (AMD EPYC).", "r²SCAN levels of a strained layer, without and with spin–orbit coupling, in VASP, 2 runs (32 atoms): 326 to 528 s each on 16 vCPUs (AMD EPYC, Intel Xeon).", "r²SCAN relaxation of the superlattice in VASP (128 atoms): 1,273 s on 60 vCPUs (AMD EPYC)."]}